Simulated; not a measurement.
{"formula": "SrSc2O4", "space_group": "Pnma", "property": "point defect", "of": {"defect": "Sr vacancy"}, "method": {"name": "HSE06 supercell at one k-point, with the atoms held where r²SCAN left them after a search in PBEsol, and corrected for its size", "program": "VASP 6.6.1, with our DFT code for the band gap and the permittivities, and pydefect 0.10.1 for the correction", "known_error": "This sort of defect wasn't checked systematically, but donors' levels deeper than 0.1 eV were 0.3 eV from measured ones on average, and anion vacancies' 0.5 eV; it binds localised holes less deeply than our study in r²SCAN, by up to 2 eV in the widest gaps."}, "notes": ["Charges from +2 to −2 were calculated, in a supercell of 84 atoms whose images lie 9.6 Å apart. There, at one mean-value k-point, away from Γ, VASP relaxed 42 defect structures with PBEsol, and then, with r²SCAN, the best at each charge that the defect held. A relaxation stops, often at its first step in the second functional, once it is predicted to gain under 4 meV more in the first or 8 meV in the second, and that gain is counted. One that runs out of steps may have up to 50 meV left. The size correction (after Kumagai and Oba) uses a static permittivity of 16 to 21 by axis.", "At a charge of 0 or above, the vacancy's holes can bond the anions around it in many ways. So further starting structures brought those anions together, or moved one towards the empty site. The most promising new structures, if any, were also relaxed in r²SCAN, and count where it finds them clearly lower. A still lower one isn't ruled out.", "Only the nearest neighbours are listed, so longer bonds may be left out.", "The remaining notes are on the crystal's structure and ground state.", "The gap in r²SCAN is typically 20 to 30% too narrow, by our tests."], "caution": "Some of these results are doubtful; see the notes after them.", "values": {"host_band_gap_eV": 5.15, "stable_charges": null, "transition_levels": [{"charges": "+1/-2", "above_valence_band_eV": null, "below_conduction_band_eV": null}]}, "structure": {"cell": {"a": 9.696, "b": 3.186, "c": 11.295}, "sites": [["Sr", "4c", 0.2447, 0.25, 0.1537], ["Sc", "4c", 0.0697, 0.25, 0.39], ["Sc", "4c", 0.0787, 0.25, 0.8939], ["O", "4c", 0.0745, 0.25, 0.5737], ["O", "4c", 0.2925, 0.25, 0.8403], ["O", "4c", 0.3835, 0.25, 0.5205], ["O", "4c", 0.4782, 0.25, 0.2834]], "relaxed_in": "r²SCAN", "starting_structure": "a calculated one from the Alexandria database"}, "ground_state": {"method": "r²SCAN", "program": "our DFT code", "energy_above_hull_meV_per_atom": 0, "magnetic_order": "none"}, "notes_on_the_results": {"notes": ["VASP then ran HSE06 on five of the defect's structures and on the perfect cell, with the atoms held. Those are the states that were stable in r²SCAN or might become so, and the hybrid hasn't tested any other charge. The valence-band top is the perfect cell's highest level, moved by r²SCAN's step from its k-point to the true top, and the gap of 5.2 eV is HSE06's by our DFT code.", "The study in r²SCAN has these doubts. The closed shell at a charge of 0 came out unstable beside a stable open one, from whose structure it wasn't started. So a lower form or spin of it may have been missed, and its energy and levels aren't settled. By this method a hole also traps itself in the perfect crystal, by 0.41 eV, so no more than the rest of its depth binds it to the defect. The hybrid ran only on its structures, so a level beside a charge of 0 isn't settled here either.", "As the Fermi level rises through the gap, the defect's charge seems to go from +1 to −2. (+1/−2) isn't settled, and came out 0.85 eV above the valence-band top and 4.30 eV below the conduction-band bottom. It takes more than one electron at once (negative U), and there the charge 0 lies 0.01 eV higher and −1 lies 0.13 eV higher.", "Counting from the valence-band top, the study from r²SCAN's energies, in the same gap, has (+1/−1) unsettled at 0.60 eV; (−1/−2) at 1.05 eV. That study's energy at a charge of −1 isn't plain r²SCAN's, whose self-interaction tends to spread a carrier. The trapped hole's energy is taken from its orbital, as calculated in the same structure without that carrier. Not all of that study's levels are settled.", "At a charge of −2, its 8 nearest O (at first 2.52 to 2.70 Å away) move about 0.1 Å outwards. At a charge of +1, with one unpaired electron and 93% of the atoms' spin on two O, one O atom nearby moves 1.2 Å, and then has 1 O at 1.36 Å.", "At a charge of +1, HSE06 leaves a force of 1.7 eV/Å, net of any in the perfect cell, on an atom, so that state might gain up to some tenths of an eV by relaxing. With self-interaction taken out, the study in r²SCAN traps a hole 1.05 eV from the valence-band top, at a charge of −1. Methods can differ by half an eV or more on such a carrier, even on one structure.", "HSE06 often makes so wide a gap too narrow, by a few tenths of an eV or, in the widest, by over 2 eV, so levels may lie further from one edge or both than is given, and one just inside the true gap may be missed.", "The remaining notes are on the crystal's structure and ground state.", "Only estimates put some other structures of this formula higher, so one may still be lower. They rest partly on a stored DFT result in ABINIT's r²SCAN, shifted by a fit to the scale of our DFT code's r²SCAN, and partly on a structure that a learned potential relaxed, and DFT didn't."]}, "run_times": {"this_property": ["Our DFT code, r²SCAN single point (28 atoms, 24 k-points): 12 s on 4 vCPUs (AMD EPYC).", "Our DFT code, HSE06 single point with band energies (28 atoms, 24 k-points, bands at 1 k-point): 1.9 min on 16 vCPUs (AMD EPYC).", "Our DFT code, r²SCAN single point with band energies (28 atoms, 81 k-points, bands at 4 k-points): 7 s on 16 vCPUs (AMD EPYC).", "Our DFT code, r²SCAN DFPT Γ-point phonons, permittivity and Born charges with their ground state (28 atoms, 24 k-points, further k-points of its own for the field's response): 60 s on 16 vCPUs (AMD EPYC).", "pydefect, finite-size charge corrections, 37 runs: 2 to 4 s each on 4 vCPUs (AMD EPYC), summing to 1.8 min.", "Its runs, timed or not, include those on the perfect crystal, and the semilocal search for the defect's structures."]}}